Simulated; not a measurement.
{"formula": "Bi2S6O21", "space_group": "P-1", "property": "point defect", "of": {"defect": "Pb on Bi's site", "site": ["Bi", "2i", 0.0906, 0.0944, 0.2668]}, "method": {"name": "r²SCAN+rVV10 supercell at one k-point, searched from several starting structures in PBEsol, corrected for its size, and set against HSE06's band edges", "program": "VASP 6.6.1, with our DFT code for the band edges and the permittivity, and pydefect 0.10.1 for the correction", "known_error": "Twenty-four acceptors' levels were 0.26 eV from measured ones on average, and mostly too deep; formation energies were 0.5 eV off for Schottky and Frenkel pairs, nearly all in halides, and a like calculation of neutral oxygen vacancies was 0.8 eV off."}, "notes": ["Only the nearest neighbours are listed, so longer bonds may be left out. In such a compound of Bi, HSE06's gap may be too wide as well as too narrow, and the levels' depths err with it. The edges' error also passes into the formation energies of charged states, and of those with a shallow or localised carrier.", "The remaining notes are on the crystal's structure and ground state.", "A crystal with this formula and space group has been made, but this one began from another, predicted structure, and needn't have the same arrangement of atoms.", "Without spin–orbit coupling, a wide gap in r²SCAN+rVV10 of an oxide of Bi is typically within about 10% of the measured edge of absorption.", "With spin–orbit coupling a gap in r²SCAN+rVV10 is usually too narrow, so it needn't be nearer the real one than the gap without."], "caution": "Some of these results are doubtful; see the notes after them.", "structure": {"cell": {"a": 6.54, "b": 10.185, "c": 11.474, "alpha": 91.13, "beta": 97.35, "gamma": 94.39}, "sites": [["Bi", "2i", 0.0906, 0.0944, 0.2668], ["Bi", "2i", 0.3416, 0.4136, 0.7239], ["S", "2i", 0.0838, 0.8098, 0.4493], ["S", "2i", 0.1296, 0.446, 0.2349], ["S", "2i", 0.1658, 0.1698, 0.9296], ["S", "2i", 0.2218, 0.6736, 0.9089], ["S", "2i", 0.4247, 0.0672, 0.7746], ["S", "2i", 0.4673, 0.702, 0.5419], ["O", "2i", 0.0169, 0.5118, 0.6894], ["O", "2i", -0.0118, 0.0975, 0.8615], ["O", "2i", 0.0052, 0.4216, 0.1068], ["O", "2i", 0.029, 0.7978, 0.5672], ["O", "2i", 0.0706, 0.2474, 0.6423], ["O", "2i", 0.166, 0.9414, 0.4234], ["O", "2i", 0.1878, 0.7776, 0.8245], ["O", "2i", 0.1698, 0.165, 0.0545], ["O", "2i", 0.2127, 0.3225, 0.2698], ["O", "2i", 0.2107, 0.302, 0.8885], ["O", "2i", 0.2477, 0.7121, 0.0296], ["O", "2i", 0.2681, 0.7153, 0.4406], ["O", "2i", 0.2396, 0.0076, 0.7032], ["O", "2i", 0.2905, 0.5474, 0.2191], ["O", "2i", 0.3686, 0.5831, 0.8756], ["O", "2i", 0.381, 0.6272, 0.6325], ["O", "2i", 0.4115, 0.0191, 0.2044], ["O", "2i", 0.364, 0.0869, 0.9072], ["O", "2i", 0.4058, 0.3741, 0.5253], ["O", "2i", 0.4472, 0.1668, 0.4233], ["O", "2i", 0.5107, 0.803, 0.2637]], "relaxed_in": "r²SCAN+rVV10", "starting_structure": "a calculated one from the Alexandria database"}, "values": {"host_band_gap_eV": 6.02, "stable_charges": [-1], "further_charges_may_be_stable": true, "transition_levels": [], "formation_energy_with_fermi_level_at_valence_band_top_eV": {"-1": 2.72}, "formation_energy_with_fermi_level_in_mid_gap_eV": -0.29, "growth_for_these_energies": {"favours_the_defect": "most", "chemical_potentials_from_elements_at_0_K_eV": {"Pb": -4.56, "Bi": -4.83}, "in_equilibrium_with": ["O₂ gas at 1000 K and 1 bar", "solid PbS₃O₁₀ from the Materials Project"]}}, "ground_state": {"method": "r²SCAN+rVV10", "program": "our DFT code", "energy_above_hull_meV_per_atom": 0, "magnetic_order": "none"}, "notes_on_the_results": {"notes": ["Charges from +1 to −1 were calculated, in a supercell of 116 atoms whose images lie 11.7 Å apart. There, at one mean-value k-point, away from Γ, VASP relaxed ten defect structures with PBEsol, and then, with r²SCAN+rVV10, the best at each charge that the defect held. A relaxation stops, often at its first step in the second functional, once it is predicted to gain under 4 meV more in the first or 8 meV in the second, and that gain is counted. One that runs out of steps may have up to 50 meV left. The size correction (after Kumagai and Oba) uses a static permittivity of 10.0 to 16.1 by axis. Of two sites it is on the one that is lowest at a charge of −1, by 0.04 eV in PBEsol. Its other charges were started only there, and on another site its levels may differ.", "Aligned by the mean electrostatic potential, HSE06's valence-band top lies 0.75 eV below r²SCAN+rVV10's, and its conduction-band bottom 0.34 eV above r²SCAN+rVV10's, whose gap is 4.92 eV with the supercell's settings. These values leave out spin–orbit coupling, which narrows the ground state's gap by 1.12 eV. Unless it is said below, a deep level stays put while those edges move, so its depth changes by that edge's shift.", "It isn't known whether the defect can turn positive.", "At a charge of −1, it has 9 O at 2.49 to 2.84 Å, where Bi had 9 O at 2.39 to 2.80 Å. At a charge of 0 the defect has the localised hole. It is shared by two O, which close from 2.39 to 2.23 Å and hold 52% and 33% of its orbital.", "The following capture's numbers are only for information, and aren't settled, since the energy of one of its two charges isn't. At a charge of 0 the defect can capture an electron from the conduction-band bottom, which frees 4.60 eV. The atoms then move, by 5.0 amu^½ Å in mass-weighted distance, and give 1.49 eV to phonons, so the emission peaks at 3.12 eV. Of that relaxation, 0.41 eV is the correction for the cell's size, mostly for the ions' polarisation beyond it. The motion and its forces are only those within the cell. By the forces that set off that motion, the phonons' mean energy is 78 meV, and so the Huang–Rhys factor is 19. That makes the band 0.80 eV wide at half its height in the cold, and 0.84 eV at 300 K. The two states' parabolas cross 1.6 eV up, which is the classical barrier to capture without light. Any error in HSE06's gap passes into these energies.", "Spin–orbit coupling is left out, and could move a level in the 6p shell of Pb by half an eV or more, though hardly one in its 6s shell. At a charge of +1, r²SCAN+rVV10's own state would be stable. It is left out, since this method can't put a further hole's energy on the same footing as the trapped first one's, so the defect may well turn positive.", "These further numbers aren't settled. A state at a charge of +1 isn't counted, since this method can't put a further, loosely held hole on the same footing as the trapped first one. If it is counted, then by r²SCAN+rVV10's own states, at +1, 0 and −1, without the trapped one, (+1/0) lies 0.83 eV above the valence-band top.", "A hole traps itself beside it by 1.42 eV, and in the perfect crystal by 1.32 eV, so the defect hardly binds it, and the energy and levels at a charge of 0 aren't counted.", "These numbers aren't settled, and are only for information. With the Fermi level at the valence-band top, the formation energy came out at 1.30 eV at a charge of 0. A localised carrier's energy is from an orbital of the distorted cell without it, and moves with its band edge from r²SCAN to HSE06. Counted from the valence-band top, the runs put the level (0/−1) at 1.42 eV.", "O₂ is taken as no richer than at 1000 K and 1 bar, and all else is at 0 K. With the Fermi level less than 3.30 eV below the conduction-band bottom its energy is below zero, so it would form until it had pushed the Fermi level back.", "The remaining notes are on the crystal's structure and ground state.", "The crystal's relaxation moved far from the starting structure.", "The crystal's strongest bonds, judged by their lengths, formed layers before its relaxation, and now form a three-dimensional network.", "The ground state's band edges weren't searched for again with spin–orbit coupling, so its gap with that may be too wide."]}, "run_times": {"this_property": ["Our DFT code, r²SCAN single point, 2 runs (58 atoms): 14 s (16 k-points) and 39 s (60 k-points) on 16 vCPUs (AMD EPYC).", "Our DFT code, r²SCAN single point with band energies, 2 runs (58 atoms, 16 k-points): 20 s (bands at 14 k-points) and 51 s (bands at 63 k-points) on 16 vCPUs (AMD EPYC).", "Our DFT code, HSE06 single point with band energies (58 atoms, 8 k-points, bands at 1 k-point): 5.6 min on 32 vCPUs (AMD EPYC).", "Our DFT code, r²SCAN single point with band energies (58 atoms, 32 k-points, bands at 4 k-points): 27 s on 16 vCPUs (AMD EPYC).", "Our DFT code, r²SCAN DFPT Γ-point phonons, permittivity and Born charges with their ground state (58 atoms, 16 k-points, further k-points of its own for the field's response): 5.2 min on 16 vCPUs (AMD EPYC).", "pydefect, finite-size charge corrections, 18 runs: 3 to 9 s each on 4 vCPUs (AMD EPYC), summing to 92 s.", "Its runs, timed or not, include those on the perfect crystal, and any on an element, but not those behind its hull of competing phases."]}}